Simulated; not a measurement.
{"formula": "C10H10Br4Cl2N2O2U", "space_group": "P-1", "property": "Bader charges", "method": {"name": "r²SCAN+rVV10, with Bader's analysis of the density", "program": "our DFT code", "known_error": "In our tests on over 100 crystals, our DFT code's and VASP's mean charges of an element differed by 0.01 e in the median, and by about 0.3 e at most, in perchlorates, where our DFT code's match a calculation with all the electrons."}, "notes": ["Sites are numbered by element in the order of the structure's list, and are given only where an element's atoms differ by 0.05 e or more.", "A Bader charge is not an oxidation state: in a salt it's usually smaller, and in an alloy it also counts how the atoms share the space.", "Our own script averages the atoms' charges, and gives any maximum of the density on a bond between two like atoms of a non-metal or metalloid to those atoms.", "The values leave out spin–orbit coupling.", "The remaining notes are on the crystal's structure and ground state.", "In a crystal of molecules, the gap in r²SCAN+rVV10 was typically 35 to 45% narrower than by G₀W₀ in our tests.", "With spin–orbit coupling a gap in r²SCAN+rVV10 is usually too narrow, so it needn't be nearer the real one than the gap without."], "structure": {"cell": {"a": 6.937, "b": 8.105, "c": 9.148, "alpha": 89.42, "beta": 73.84, "gamma": 71.41}, "sites": [["N", "2i", 0.4613, 0.7453, 0.2147], ["H", "2i", 0.1167, 0.7486, 0.5524], ["H", "2i", 0.2558, 0.9496, 0.3717], ["H", "2i", 0.3314, 0.4635, 0.9389], ["H", "2i", 0.454, 0.6823, 0.7737], ["H", "2i", 0.4862, 0.1699, 0.8564], ["U", "1a", 0, 0, 0], ["C", "2i", 0.2357, 0.698, 0.4439], ["C", "2i", 0.3104, 0.8095, 0.347], ["C", "2i", 0.3216, 0.5197, 0.3997], ["C", "2i", 0.4537, 0.4261, 0.8304], ["C", "2i", 0.4778, 0.4561, 0.261], ["O", "2i", 0.1929, 0.7986, 0.0125], ["Br", "2i", 0.214, 0.1847, 0.1241], ["Br", "2i", 0.2452, 0.0174, 0.7029], ["Cl", "2i", 0.2424, 0.3744, 0.5186]], "relaxed_in": "r²SCAN+rVV10", "starting_structure": "a measured one from the Crystallography Open Database"}, "values": {"mean_charges_e": {"N": -1.34, "H": 0.22, "U": 2.77, "C": 0.24, "O": -0.94, "Br": -0.63, "Cl": -0.17}, "charges_of_unlike_sites_e": {"H1": 0.14, "H2": 0.15, "H3": 0.16, "H4": 0.16, "H5": 0.5, "C1": 0.07, "C2": 0.52, "C3": 0.07, "C4": 0.5, "C5": 0.07}, "mean_basin_volumes_Å3": {"N": 12.4, "H": 5.3, "U": 16.8, "C": 10.3, "O": 17.4, "Br": 39.9, "Cl": 28.6}}, "ground_state": {"method": "r²SCAN+rVV10", "program": "our DFT code", "energy_above_hull_meV_per_atom": 193, "magnetic_order": "none"}, "notes_on_the_results": {"notes": ["The basins leave out 4% of the cell, where the density is under 0.001 electrons per bohr³."]}, "run_times": {"this_property": ["Our DFT code, r²SCAN+rVV10 single point with Bader charges (31 atoms, 90 k-points): 30 s on 16 vCPUs (AMD EPYC)."]}}